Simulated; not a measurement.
{"material": "amorphous Ca₀.₈Si₀.₂O₁.₂ on monolayer WSe₂", "family": "amorphous insulators on monolayer channels", "design": {"channel": "WSe2", "host": "Ca", "guest": "Si", "share": 0.2, "nitrogen": 0}, "what": "one periodic stack of amorphous Ca₀.₈Si₀.₂O₁.₂ and monolayer WSe₂, with two interfaces", "formula": "Ca48W12H8O76Se24Si12", "method": "A stack is periodic, with one perfect trigonal prismatic sheet of 12 formula units between the two faces of a film of the insulator. The film was melted and quenched alone by the learned potential PET-MAD, with every mass set to 25 u, and four hydrogens on each face, which extra anions balance (two H₂O in an oxide). Restraints kept it within 21 Å, the anions apart, and each hydrogen on an anion near its face. That potential, with D3's dispersion, laid the sheet on the film and set the stack's height. Then r²SCAN+rVV10 relaxed its atoms for up to about eight steps at Γ, and r²SCAN at one other k-point lined up the sheet and the film's middle by the potentials at their atoms. The insulator's edges are medians over 6 cells of the glass alone, which PET-MAD quenched and r²SCAN relaxed. They are from PBE0 with 1/ε∞ of exact exchange, in one snapshot of PET-MAD's zero-point and 300 K vibrations. The sheet is cut from the 2H crystal, as r²SCAN+rVV10 relaxes that. Its edges are the free sheet's in HSE06, each moved as spin–orbit coupling moves r²SCAN's. The code is our DFT code, but for the crystal, the spin–orbit shifts and the glass's ε∞, which are VASP's.", "check_against_measurements": {"summary": "This method failed its check, against 20 barriers for holes by photoemission on MoS₂ and WS₂ of one or more layers. A change of insulator was 1.31 eV off (root mean square), where 0.5 was allowed and predicting no change gives 1.28. The values were 1.0 eV off, and the worst, one each of TiO₂ and ZnO, 2.5 eV. Three changes of channel on silica were 0.95 eV off, against 0.57. Six conduction edges by internal photoemission were from 0.4 eV too low to 1.4 eV too high. These figures are from before hydrogen was tethered to the anions in the melt. The channel's gap, which the barrier for electrons subtracts, is unchecked, as are the density, the permittivity and the bonds.", "properties": {}}, "caveats": ["The barriers rest on the dipoles of the film's faces, which the potential and the assumed amount of hydrogen set, and the standard errors leave that out. The potential feels no long-range field, and nothing keeps a film unpolarised. So a stack's barriers are for the film's middle, between faces whose own can differ by 2 eV. An insulator that is grown on a sheet may meet it quite differently, and its screening of the sheet's gap isn't included.", "A stack has a gap if r²SCAN gives it over 0.3 eV at its one k-point. The others are averaged in, and the mean is unsound if they are the majority.", "By our own rule, a cell is partly crystallised if its cations' strongest Bragg peak is over half a perfect crystal's. Glassy ones have 0.15 to 0.4 of it, and some lie between.", "The hybrid's gaps of these glasses can miss those of real films by about 2 eV either way. Silica's is 9.9 eV against a measured 8.9 (Afanas'ev and Stesmans, 2000).", "The quick quench leaves defects in some films, such as molecules of water, or silicon with under four anions."], "this_stack": {"electron_barrier_ev": 2.913, "hole_barrier_ev": 1.237, "r2scan_gap_at_one_k_point_ev": 1.219}, "mean_of_all_stacks": {"electron_barrier_ev": 2.798, "hole_barrier_ev": 1.356, "percent_with_a_gap": 100.0}, "partly_crystallised": false, "strongest_bragg_peak_of_the_cations": 0.239, "closest_pair_across_without_hydrogen": {"atoms": "Se–O", "angstrom": 2.96}, "hydrogens_on_no_anion": 0, "oxygens_with_two_or_more_hydrogens": 0, "silicons_with_under_four_anions": 0, "quench_ps": 15.9, "structure_from_learned_potential": {"lattice_angstrom": [[11.424, 0.0, 0.0], [-5.712, 9.894, 0.0], [0.0, 0.0, 25.96]], "sites_fractional": [["W", 0.1343, 0.6406, 0.0601], ["Se", 0.8017, 0.3079, 0.9962], ["Se", 0.8026, 0.3099, 0.1245], ["W", 0.3036, 0.9778, 0.0608], ["Se", 0.9694, 0.6428, 0.9959], ["Se", 0.9691, 0.6421, 0.1245], ["W", 0.137, 0.1427, 0.0614], ["Se", 0.8039, 0.8104, 0.9975], ["Se", 0.8038, 0.8094, 0.1249], ["W", 0.2999, 0.4736, 0.0616], ["Se", 0.9713, 0.1427, 0.9979], ["Se", 0.9697, 0.1433, 0.1251], ["W", 0.4703, 0.8096, 0.0613], ["Se", 0.1357, 0.4745, 0.9963], ["Se", 0.1329, 0.4746, 0.1246], ["W", 0.4701, 0.309, 0.061], ["Se", 0.1371, 0.9768, 0.9965], ["Se", 0.1359, 0.9752, 0.1252], ["W", 0.6372, 0.6423, 0.061], ["Se", 0.3031, 0.309, 0.9971], ["Se", 0.3036, 0.3092, 0.1254], ["W", 0.8036, 0.9766, 0.0613], ["Se", 0.4661, 0.6397, 0.999], ["Se", 0.4702, 0.6419, 0.1246], ["W", 0.6354, 0.1428, 0.061], ["Se", 0.3041, 0.8101, 0.9973], ["Se", 0.3013, 0.8076, 0.1235], ["W", 0.8024, 0.4759, 0.0601], ["Se", 0.4699, 0.1432, 0.9967], ["Se", 0.4692, 0.1424, 0.1252], ["W", 0.9703, 0.8092, 0.0607], ["Se", 0.6353, 0.4758, 0.9963], ["Se", 0.6373, 0.4761, 0.1248], ["W", 0.9685, 0.3089, 0.0604], ["Se", 0.6361, 0.9754, 0.9974], ["Se", 0.6365, 0.9766, 0.1254], ["Ca", 0.6141, 0.0601, 0.7473], ["O", 0.2162, 0.2469, 0.7245], ["O", 0.8258, 0.0637, 0.8878], ["O", 0.1593, 0.5309, 0.324], ["O", 0.196, 0.9127, 0.4469], ["O", 0.679, 0.0998, 0.3436], ["O", 0.8321, 0.7176, 0.8576], ["Ca", 0.8688, 0.3999, 0.7475], ["O", 0.9169, 0.8767, 0.4812], ["O", 0.2069, 0.9493, 0.8069], ["Ca", 0.0826, 0.0452, 0.7644], ["O", 0.9196, 0.5998, 0.5902], ["O", 0.4869, 0.845, 0.3212], ["Ca", 0.4125, 0.7572, 0.88], ["O", 0.435, 0.1977, 0.6443], ["O", 0.3427, 0.2109, 0.4324], ["O", 0.4715, 0.659, 0.6114], ["O", 0.8484, 0.5035, 0.4458], ["Si", 0.8689, 0.1622, 0.5028], ["O", 0.6878, 0.2076, 0.6693], ["O", 0.5255, 0.5107, 0.6741], ["Ca", 0.5716, 0.9987, 0.5101], ["O", 0.2088, 0.6864, 0.4488], ["O", 0.5904, 0.8972, 0.6937], ["Ca", 0.451, 0.3105, 0.7235], ["Ca", 0.6997, 0.8079, 0.4547], ["Ca", 0.3345, 0.6854, 0.3816], ["O", 0.0587, 0.008, 0.3608], ["Ca", 0.3686, 0.6556, 0.5041], ["Ca", 0.0524, 0.7653, 0.8489], ["Ca", 0.0593, 0.7193, 0.6931], ["O", 0.0851, 0.7464, 0.5233], ["Ca", 0.7946, 0.6323, 0.7706], ["Ca", 0.7536, 0.8346, 0.704], ["Si", 0.2136, 0.8072, 0.4824], ["O", 0.9424, 0.347, 0.3821], ["Ca", 0.15, 0.9787, 0.2822], ["Ca", 0.2442, 0.3616, 0.7991], ["O", 0.7879, 0.0833, 0.4502], ["O", 0.7119, 0.8903, 0.3699], ["Si", 0.6214, 0.73, 0.5802], ["Ca", 0.3953, 0.8051, 0.6524], ["O", 0.8988, 0.5078, 0.2646], ["O", 0.5333, 0.1599, 0.4669], ["O", 0.9796, 0.2412, 0.6289], ["Ca", 0.7469, 0.8789, 0.8323], ["Ca", 0.9835, 0.8233, 0.4086], ["O", 0.5564, 0.9089, 0.8235], ["O", 0.5467, 0.3952, 0.4876], ["Si", 0.4047, 0.5334, 0.6555], ["O", 0.2386, 0.2109, 0.2551], ["Ca", 0.4752, 0.744, 0.7594], ["O", 0.3741, 0.1075, 0.3238], ["O", 0.1044, 0.5353, 0.5555], ["O", 0.7208, 0.6265, 0.4072], ["Ca", 0.7613, 0.0558, 0.6314], ["Ca", 0.6433, 0.0896, 0.8772], ["Ca", 0.8862, 0.3697, 0.6107], ["O", 0.9092, 0.6229, 0.3543], ["O", 0.5974, 0.735, 0.8969], ["O", 0.8696, 0.0037, 0.7624], ["Ca", 0.1139, 0.3764, 0.6904], ["O", 0.9932, 0.7651, 0.2707], ["O", 0.4375, 0.1017, 0.7581], ["O", 0.1957, 0.97, 0.7069], ["Ca", 0.2619, 0.4231, 0.2739], ["O", 0.6435, 0.7053, 0.7763], ["O", 0.6283, 0.2418, 0.2519], ["O", 0.4989, 0.1598, 0.8838], ["O", 0.994, 0.4944, 0.6788], ["O", 0.7449, 0.8442, 0.6137], ["Ca", 0.3887, 0.0382, 0.4015], ["O", 0.3035, 0.8261, 0.7402], ["O", 0.5106, 0.9282, 0.4151], ["Ca", 0.127, 0.0702, 0.4956], ["O", 0.346, 0.866, 0.5185], ["O", 0.0923, 0.2754, 0.3322], ["O", 0.1881, 0.7604, 0.6162], ["Si", 0.6008, 0.941, 0.3642], ["O", 0.3553, 0.1753, 0.5314], ["Ca", 0.0344, 0.4758, 0.4634], ["Ca", 0.1299, 0.6539, 0.2591], ["O", 0.6813, 0.4241, 0.7424], ["Ca", 0.1382, 0.3501, 0.5627], ["O", 0.3303, 0.4513, 0.518], ["Si", 0.4479, 0.2348, 0.4803], ["O", 0.1115, 0.0085, 0.5814], ["Si", 0.0978, 0.4016, 0.3635], ["Ca", 0.4842, 0.0249, 0.2779], ["O", 0.0254, 0.1992, 0.4995], ["Ca", 0.5918, 0.2843, 0.8146], ["O", 0.5229, 0.0498, 0.5983], ["Ca", 0.9343, 0.1882, 0.8148], ["Si", 0.2914, 0.9625, 0.7527], ["O", 0.1213, 0.1634, 0.8378], ["O", 0.8667, 0.7227, 0.6935], ["O", 0.9925, 0.6332, 0.7817], ["O", 0.7141, 0.585, 0.2886], ["O", 0.3335, 0.5876, 0.6958], ["O", 0.7489, 0.2189, 0.8058], ["O", 0.1808, 0.6814, 0.8766], ["O", 0.4341, 0.3486, 0.8165], ["O", 0.4158, 0.4412, 0.3335], ["O", 0.5855, 0.7904, 0.53], ["Ca", 0.3989, 0.4464, 0.4366], ["O", 0.69, 0.3816, 0.3666], ["Ca", 0.9135, 0.0887, 0.3771], ["Ca", 0.5398, 0.353, 0.3022], ["O", 0.6603, 0.3384, 0.593], ["O", 0.2914, 0.3938, 0.6279], ["Ca", 0.4537, 0.394, 0.5679], ["O", 0.2762, 0.5934, 0.226], ["O", 0.7747, 0.0722, 0.5492], ["O", 0.2766, 0.8903, 0.2424], ["O", 0.0617, 0.3864, 0.7754], ["O", 0.8618, 0.3042, 0.5052], ["Ca", 0.9184, 0.8261, 0.5665], ["O", 0.3568, 0.5918, 0.8238], ["Ca", 0.3052, 0.1462, 0.8611], ["Ca", 0.8116, 0.3175, 0.3088], ["O", 0.663, 0.6141, 0.5681], ["O", 0.1942, 0.4473, 0.4137], ["Ca", 0.1987, 0.1449, 0.6494], ["Ca", 0.7364, 0.25, 0.4257], ["Ca", 0.2501, 0.2091, 0.3534], ["Si", 0.8707, 0.6224, 0.2903], ["O", 0.4838, 0.662, 0.4254], ["Ca", 0.1726, 0.6049, 0.788], ["Ca", 0.7296, 0.5322, 0.6533], ["Si", 0.0784, 0.6557, 0.575], ["Ca", 0.6013, 0.6593, 0.3437], ["Ca", 0.2992, 0.9889, 0.5813], ["Si", 0.7822, 0.5289, 0.3946], ["Ca", 0.7515, 0.4888, 0.5232], ["Si", 0.5739, 0.1967, 0.6271], ["Ca", 0.5351, 0.5628, 0.8405], ["H", 0.6692, 0.2874, 0.2201], ["H", 0.2735, 0.8886, 0.2053], ["H", 0.2783, 0.2107, 0.2225], ["H", 0.349, 0.6519, 0.2038], ["H", 0.8055, 0.7124, 0.893], ["H", 0.8984, 0.0805, 0.9104], ["H", 0.1388, 0.6063, 0.9], ["H", 0.6459, 0.7552, 0.9287]]}, "structure_after_r2scan": {"lattice_angstrom": [[11.424, 0.0, 0.0], [-5.712, 9.894, 0.0], [0.0, 0.0, 25.96]], "sites_fractional": [["W", 0.1279, 0.5915, 0.0629], ["Se", 0.7944, 0.2592, 0.9988], ["Se", 0.7959, 0.2601, 0.1273], ["W", 0.297, 0.9283, 0.0629], ["Se", 0.962, 0.5929, 0.9985], ["Se", 0.9624, 0.5931, 0.1277], ["W", 0.1288, 0.0925, 0.0633], ["Se", 0.7955, 0.7592, 0.9996], ["Se", 0.7957, 0.7591, 0.1279], ["W", 0.2941, 0.4256, 0.0638], ["Se", 0.9629, 0.0921, 0.9993], ["Se", 0.9629, 0.0934, 0.1279], ["W", 0.4625, 0.7587, 0.0641], ["Se", 0.1287, 0.4253, 0.9984], ["Se", 0.1267, 0.4249, 0.1277], ["W", 0.4634, 0.2589, 0.0628], ["Se", 0.1291, 0.9263, 0.9984], ["Se", 0.1286, 0.9261, 0.1274], ["W", 0.6282, 0.5919, 0.0635], ["Se", 0.2958, 0.2594, 0.9988], ["Se", 0.2965, 0.259, 0.1271], ["W", 0.796, 0.9268, 0.0636], ["Se", 0.4595, 0.5903, 0.9999], ["Se", 0.4618, 0.5915, 0.1283], ["W", 0.6269, 0.0933, 0.0636], ["Se", 0.2974, 0.76, 0.9994], ["Se", 0.2944, 0.7597, 0.1266], ["W", 0.7954, 0.4269, 0.063], ["Se", 0.4625, 0.0937, 0.9978], ["Se", 0.4615, 0.0932, 0.1282], ["W", 0.9625, 0.7592, 0.0633], ["Se", 0.6286, 0.4261, 0.9982], ["Se", 0.6289, 0.4258, 0.1277], ["W", 0.962, 0.2588, 0.0628], ["Se", 0.628, 0.9272, 0.9999], ["Se", 0.6291, 0.9269, 0.1281], ["Ca", 0.6132, 0.0734, 0.7471], ["O", 0.2201, 0.2613, 0.726], ["O", 0.8293, 0.0757, 0.8896], ["O", 0.1592, 0.5396, 0.3211], ["O", 0.1998, 0.9257, 0.4471], ["O", 0.6702, 0.111, 0.3425], ["O", 0.8284, 0.7257, 0.8581], ["Ca", 0.8708, 0.4122, 0.7477], ["O", 0.9208, 0.8976, 0.4802], ["O", 0.2074, 0.9603, 0.8082], ["Ca", 0.0858, 0.0592, 0.7655], ["O", 0.9216, 0.6077, 0.5893], ["O", 0.4881, 0.8533, 0.3184], ["Ca", 0.4107, 0.7684, 0.8784], ["O", 0.4369, 0.2111, 0.6451], ["O", 0.3449, 0.2245, 0.4309], ["O", 0.4766, 0.6734, 0.6098], ["O", 0.861, 0.528, 0.442], ["Si", 0.867, 0.1837, 0.5024], ["O", 0.6892, 0.2194, 0.6696], ["O", 0.532, 0.5274, 0.6737], ["Ca", 0.5734, 0.0123, 0.5096], ["O", 0.2116, 0.6976, 0.4482], ["O", 0.595, 0.9112, 0.6939], ["Ca", 0.4552, 0.3259, 0.7238], ["Ca", 0.7018, 0.8195, 0.4529], ["Ca", 0.3351, 0.6954, 0.3803], ["O", 0.0588, 0.0164, 0.3603], ["Ca", 0.3738, 0.6705, 0.5037], ["Ca", 0.0502, 0.7748, 0.8484], ["Ca", 0.0629, 0.7336, 0.6928], ["O", 0.0872, 0.7589, 0.5229], ["Ca", 0.7951, 0.6439, 0.7699], ["Ca", 0.7551, 0.8455, 0.7038], ["Si", 0.2164, 0.8184, 0.4821], ["O", 0.9428, 0.3571, 0.3802], ["Ca", 0.1431, 0.9825, 0.283], ["Ca", 0.246, 0.3743, 0.8006], ["O", 0.7845, 0.0988, 0.4508], ["O", 0.7135, 0.9068, 0.3685], ["Si", 0.6273, 0.7447, 0.5788], ["Ca", 0.404, 0.8247, 0.6494], ["O", 0.8962, 0.5145, 0.2616], ["O", 0.5332, 0.1702, 0.4649], ["O", 0.9861, 0.2549, 0.63], ["Ca", 0.7461, 0.8881, 0.8331], ["Ca", 0.9863, 0.8345, 0.4105], ["O", 0.5588, 0.9216, 0.8243], ["O", 0.5525, 0.4077, 0.4859], ["Si", 0.4108, 0.5492, 0.6546], ["O", 0.2239, 0.2101, 0.254], ["Ca", 0.4768, 0.7577, 0.7584], ["O", 0.3724, 0.1191, 0.3214], ["O", 0.1099, 0.5489, 0.5547], ["O", 0.7303, 0.6469, 0.4035], ["Ca", 0.7671, 0.0699, 0.6319], ["Ca", 0.6482, 0.1024, 0.8771], ["Ca", 0.8877, 0.3798, 0.612], ["O", 0.9154, 0.6418, 0.3489], ["O", 0.5898, 0.7409, 0.9], ["O", 0.8716, 0.0121, 0.7643], ["Ca", 0.1201, 0.3919, 0.6909], ["O", 0.9901, 0.7722, 0.2618], ["O", 0.4382, 0.1161, 0.7609], ["O", 0.1975, 0.9838, 0.7082], ["Ca", 0.2579, 0.4269, 0.2713], ["O", 0.6439, 0.7172, 0.7763], ["O", 0.6274, 0.2522, 0.2499], ["O", 0.5055, 0.1762, 0.8883], ["O", 0.9978, 0.5073, 0.6795], ["O", 0.7499, 0.8592, 0.6128], ["Ca", 0.3884, 0.0488, 0.3999], ["O", 0.3082, 0.8414, 0.7412], ["O", 0.5051, 0.9342, 0.4129], ["Ca", 0.1282, 0.0898, 0.4958], ["O", 0.3482, 0.8761, 0.5186], ["O", 0.0903, 0.2836, 0.3297], ["O", 0.1891, 0.7733, 0.616], ["Si", 0.5983, 0.9517, 0.3624], ["O", 0.358, 0.1894, 0.5301], ["Ca", 0.0392, 0.4859, 0.4616], ["Ca", 0.1275, 0.6579, 0.2566], ["O", 0.6827, 0.4345, 0.7447], ["Ca", 0.1444, 0.3662, 0.5634], ["O", 0.3346, 0.4653, 0.517], ["Si", 0.4501, 0.2473, 0.4788], ["O", 0.1128, 0.024, 0.5808], ["Si", 0.0976, 0.4108, 0.361], ["Ca", 0.4836, 0.0367, 0.2766], ["O", 0.0245, 0.2232, 0.4984], ["Ca", 0.5963, 0.3002, 0.8165], ["O", 0.5194, 0.0579, 0.5998], ["Ca", 0.9353, 0.2, 0.8144], ["Si", 0.293, 0.9757, 0.7539], ["O", 0.1229, 0.1759, 0.8399], ["O", 0.8681, 0.7332, 0.6929], ["O", 0.9926, 0.6443, 0.7817], ["O", 0.7138, 0.5965, 0.2848], ["O", 0.3391, 0.6037, 0.6946], ["O", 0.7498, 0.23, 0.8067], ["O", 0.1796, 0.6924, 0.8766], ["O", 0.4359, 0.3607, 0.8183], ["O", 0.4159, 0.4522, 0.3297], ["O", 0.5921, 0.8067, 0.5287], ["Ca", 0.4004, 0.458, 0.4359], ["O", 0.6975, 0.4, 0.3641], ["Ca", 0.9164, 0.0998, 0.3791], ["Ca", 0.5448, 0.3677, 0.3016], ["O", 0.6605, 0.3475, 0.5925], ["O", 0.2977, 0.4079, 0.6278], ["Ca", 0.4604, 0.4089, 0.5667], ["O", 0.2745, 0.5955, 0.219], ["O", 0.7763, 0.1004, 0.5506], ["O", 0.2768, 0.8925, 0.2424], ["O", 0.0635, 0.3977, 0.7759], ["O", 0.8562, 0.3244, 0.5026], ["Ca", 0.9224, 0.8375, 0.5646], ["O", 0.3579, 0.6048, 0.823], ["Ca", 0.3096, 0.1579, 0.8601], ["Ca", 0.8119, 0.3253, 0.3066], ["O", 0.6693, 0.629, 0.5669], ["O", 0.196, 0.4566, 0.4106], ["Ca", 0.202, 0.1593, 0.6498], ["Ca", 0.7355, 0.2642, 0.4229], ["Ca", 0.2501, 0.2198, 0.3521], ["Si", 0.8702, 0.633, 0.2854], ["O", 0.4871, 0.6733, 0.423], ["Ca", 0.1733, 0.6173, 0.7867], ["Ca", 0.734, 0.5467, 0.6506], ["Si", 0.0812, 0.6675, 0.5745], ["Ca", 0.6031, 0.6737, 0.3416], ["Ca", 0.299, 0.0015, 0.5798], ["Si", 0.7917, 0.5488, 0.391], ["Ca", 0.7587, 0.4888, 0.5208], ["Si", 0.5742, 0.2073, 0.6274], ["Ca", 0.5364, 0.5754, 0.8406], ["H", 0.6735, 0.3082, 0.2206], ["H", 0.2611, 0.899, 0.2063], ["H", 0.2885, 0.2116, 0.2297], ["H", 0.3602, 0.6786, 0.2204], ["H", 0.8035, 0.719, 0.8939], ["H", 0.9151, 0.0951, 0.9038], ["H", 0.1363, 0.6106, 0.8967], ["H", 0.6467, 0.7704, 0.9298]]}, "definitions": "The barrier for holes is the channel's valence edge less the insulator's, and that for electrons is the insulator's conduction edge less the channel's. By our own rule, the glass's valence edge passes over one filled level for every 20 anions, which in oxides usually puts it 0.2 to 0.7 eV under the highest, and with nitrogen can put it further. Its conduction edge passes over up to as many empty levels that are spread over fewer than ten atoms.", "run_times": ["r²SCAN and HSE06 on the channel in our DFT code, 2 runs (3 to 12 atoms): 24 to 45 s each on 16 vCPUs (AMD EPYC, Intel Xeon).", "melt, quench and vibrations of the glass with PET-MAD, 6 runs (110 atoms): 2,308 to 2,383 s each on 4 vCPUs (AMD EPYC).", "r²SCAN relaxation of the glass in our DFT code, 6 runs (110 atoms): 135 to 1,179 s each on 16 vCPUs (AMD EPYC, Intel Xeon).", "levels of the glass in our DFT code, once with HSE06 and twice with dielectric-dependent PBE0, 6 runs (110 atoms): 240 to 661 s each on 16 vCPUs (AMD EPYC).", "melt and quench of the film with PET-MAD, 16 runs (144 atoms): 2,120 to 3,485 s each on 4 vCPUs (AMD EPYC).", "relaxation of the sheet on the film with PET-MAD and D3, 16 runs (180 atoms): 430 to 1,348 s each on 4 vCPUs (AMD EPYC).", "r²SCAN+rVV10 relaxation of the stack in our DFT code, 16 runs (180 atoms): 93 to 253 s each on 16 vCPUs (AMD EPYC, Intel Xeon)."]}